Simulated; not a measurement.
{"formula": "Na3Tl3CoBr8", "space_group": "R-3m", "property": "band gap", "method": {"name": "HSE06, without phonons or spin–orbit coupling, but for the values that name the coupling", "program": "dft", "known_error": "In our tests on 44 magnetic insulators of 3d metals, HSE06 missed the measured gap, mostly an edge of absorption, by 0.7 eV on average, and was usually too wide."}, "notes": ["Whether the gap is direct is judged in the zone of the magnetic cell, which is twice as large as the crystal's primitive cell and folds its bands.", "Excitations within a partly filled d shell can absorb light far below this gap.", "That is with the moments along c, and is only an estimate, since a magnet's band edges may be other states in the two methods.", "The remaining notes are on the crystal's structure and ground state.", "r²SCAN+U+rVV10 can choose the wrong magnetic order, or give one to a crystal that really has none."], "structure": {"cell": {"a": 8.406, "c": 22.946}, "sites": [["Na", "9d", 0.5, 0, 0.5], ["Tl", "9e", 0.5, 0, 0], ["Co", "3b", 0, 0, 0.5], ["Br", "6c", 0, 0, 0.2377], ["Br", "18h", 0.1507, 0.8493, 0.565]], "relaxed_in": "r²SCAN+U+rVV10 (U = 2.3 eV on Co)", "starting_structure": "a calculated one from the Alexandria database"}, "values": {"band_gap_eV": 3.16, "gap_type": "direct", "least_direct_gap_eV": 3.16, "band_gap_with_spin_orbit_eV": 3.11, "sizes_of_the_largest_moments_within_atomic_spheres_μB": {"Co": 2.71}}, "ground_state": {"method": "r²SCAN+U+rVV10", "program": "dft", "energy_above_hull_meV_per_atom": 45, "band_gap_eV": 2.36, "band_gap_with_spin_orbit_eV": 2.31, "magnetic_order": "antiferromagnetic"}, "notes_on_the_results": {"notes": ["The gap with spin–orbit coupling is HSE06's, less the 0.05 eV that the coupling takes from the gap in r²SCAN+U+rVV10 on this structure.", "The remaining notes are on the crystal's structure and ground state.", "The spins lie 8.4 Å or more apart and hardly couple, so they would be paramagnetic at all but the lowest temperatures."]}, "run_times": {"this_property": ["HSE06 single point with band energies (30 atoms, 8 k-points, bands at 4 k-points, spin-polarised): 51 s on 32 vCPUs (AMD EPYC)."]}}